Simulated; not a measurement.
{"compound": "Al3(NMe2)3H6", "formula": "C6H24Al3N3", "g_per_mol": 219.2, "ligands_with_charges_guessed_from_their_bond_lengths": {"NMe2": "C[N-]C, bound by 1 N to 2 metal atoms", "H": "[H-], bound by 1 H"}, "crystal": "The start is a measured structure (at 180 K, Less et al., 2013, doi:10.1039/c2dt32569a; COD 7021088). As it's used here, it's in P2_1/c and is made of molecules, with 4 C6H24Al3N3 in a primitive cell.", "method": "Plane-wave PAW DFT in VASP 6.6.1, at 520 eV, without spin–orbit coupling. rev-vdW-DF2 relaxed the crystal, with its cell and in its starting symmetry unless a mode at Γ proved clearly unstable, and the free molecule. r²SCAN-D4, r²SCAN+rVV10 and, in all but the dearest crystals, PBE0-D4 are single points on those structures. The compound is taken to stay this crystal and to evaporate whole: melting, other crystal forms, the loss of a ligand and decomposition weren't calculated, so a value doesn't show that it can be sublimed. Each molecule is in a cube that keeps it over 9 Å from its images, with a dipole correction. The crystal's k-mesh is 3×2×1 for its energies, in a primitive cell of 6.5×8.6×25.1 Å, and repeats over at least 10.5 Å for its relaxation. PBE0's exact exchange is cut off at 7 Å in both phases. No other size of molecule was tried in the vapour. Every method shares rev-vdW-DF2's harmonic vibrations. The crystal has no thermal expansion or disorder, which overstates the entropy of sublimation and the pressure. The gas is ideal, with one conformer and any mirror image. Above its melting point the real pressure is the liquid's, which is lower. The vibrations come from finite differences, of 0.015 Å in the gas and 0.015 Å in the crystal, in a cell of 288 atoms at one k-point, with Phonopy and no dipole–dipole correction. Imaginary modes count as real, and none as under 8 cm⁻¹. By our own approximation, each group that can turn has a weak further spring, so that its entropy tends to a free rotor's and doesn't grow without limit.", "known_errors": ["In a check against measurements, rev-vdW-DF2 met our marks for enthalpies and temperatures, but missed our mark for changes between like compounds. They're mostly halides, carbonyls, cyclopentadienyls and β-diketonates, with no amide or alkoxide. Some vibrations, single points and gases' shapes were redone after its first scores.", "On 69 measured crystals the enthalpy's mean error was 13% in rev-vdW-DF2, 13% in r²SCAN-D4, 19% in r²SCAN+rVV10 and 11% in PBE0-D4, with biases of +8%, +3%, +17% and +3%. Part of that is the measurements', as two of one compound differ by 13% on average, in the 39 that have several. In rev-vdW-DF2 the change between 92 like pairs was off by 14 kJ/mol (81% of its mean size), with the right sign in 40 of the 53 changes of 10 kJ/mol or more.", "On 29, the kelvins at which a measured pressure is reached were off by 8%, 12%, 8% and 12%, in that order of methods, and the pressures by a mean 1.0, 1.6, 1.0 and 1.7 powers of ten. For the 16 metal-organics, hypothetical packings included, log10 of the calculated pressure over the measured one averaged +1.2, +1.9, +0.1 and +2.4, and 9 M(acac)3's entropies of sublimation were 12 to 20% too high, which r²SCAN+rVV10's high enthalpies offset.", "Hypothetical packings were off by 24% in 25 enthalpies and 15% in 6 temperatures, in rev-vdW-DF2. The worst temperature, ZrBr4's, was off by -44%.", "A second DFT program, our DFT code, repeated 44 early crystals' static energies on the same structures. It differed by a mean 1.5% in r²SCAN+rVV10, but was always lower in rev-vdW-DF2: by 4 to 7% for compounds with carbon, and by up to 18% for halides.", "In small crystals, 680 eV (six tested) or finer grids (five) moved the static energies by 0.6% at most. Another 3 Å on the least vacuum and the mesh's least repeat (eleven) moved them by up to 0.3%, or 2% in SbI3. A larger cell for the vibrations moved six crystals' entropies by up to 1.6%, and their lowest optical modes by up to 7%, but in 39 whose first cell had forces of over 0.04 eV/Å it moved the entropy by up to 6%, and in 17 of those a low mode by 10 to 58%. ", "For a random 30 early molecules of over 35 atoms, a longer search of the gas's shapes, from another seed, gained at most 0.6 kJ/mol (0.3% of the static energy). "], "spin": {"net_unpaired_electrons": "0", "about": "No other spin of the crystal's own molecule was calculated. The monomer's spin was chosen separately."}, "sublimation": [{"change": "Al3(NMe2)3H6, crystal → Al3(NMe2)3H6, gas", "static_energy_kJ_per_mol": {"rev-vdW-DF2": 103.7, "r²SCAN-D4": 92.7, "r²SCAN+rVV10": 101.8, "PBE0-D4": 93.6, "range": "11.0 kJ/mol, 11% of their mean size"}, "enthalpy_at_298_K_kJ_per_mol": {"rev-vdW-DF2": 100.0, "r²SCAN-D4": 89.0, "r²SCAN+rVV10": 98.1, "PBE0-D4": 89.9, "range": "11.0 kJ/mol, 12% of their mean size"}, "entropy_at_298_K_and_1_bar_J_per_mol_K": 189, "zero_point_change_kJ_per_mol": -1.7}, {"change": "1/3 Al3(NMe2)3H6, crystal → AlC2H8N (the monomer), gas", "static_energy_kJ_per_mol": {"rev-vdW-DF2": 153.8, "r²SCAN-D4": 162.6, "r²SCAN+rVV10": 167.6, "PBE0-D4": 161.6, "range": "13.8 kJ/mol, 9% of their mean size"}, "enthalpy_at_298_K_kJ_per_mol": {"rev-vdW-DF2": 147.0, "r²SCAN-D4": 155.9, "r²SCAN+rVV10": 160.8, "PBE0-D4": 154.8, "range": "13.8 kJ/mol, 9% of their mean size"}, "entropy_at_298_K_and_1_bar_J_per_mol_K": 191, "zero_point_change_kJ_per_mol": -7.6}], "vapour_pressure_over_the_crystal": {"°C": [25, 100, 150, 200], "log10_Pa": {"r²SCAN-D4": [-0.7, 2.4, 3.8, 5.0], "r²SCAN+rVV10": [-2.3, 1.1, 4.0], "PBE0-D4": [-0.9, 2.3, 4.9]}, "K_at_which_it_is_133_Pa_(1_Torr)": {"rev-vdW-DF2": 411, "r²SCAN-D4": 365, "r²SCAN+rVV10": 403, "PBE0-D4": 369, "range": "46 K, 12% of their mean size"}, "share_of_the_molecules_there": {"Al3(NMe2)3H6": {"rev-vdW-DF2": 1.0, "r²SCAN-D4": 1.0, "r²SCAN+rVV10": 1.0, "PBE0-D4": 1.0}, "AlC2H8N (the monomer)": {"rev-vdW-DF2": 1.5e-06, "r²SCAN-D4": 3.8e-10, "r²SCAN+rVV10": 1e-08, "PBE0-D4": 8.6e-10}}}, "parts_of_the_first_static_energy_kJ_per_mol": {"parting_the_rigid_molecules_in_rev-vdW-DF2": 107.1, "their_relaxing_in_the_gas_in_rev-vdW-DF2": -3.4, "the_D4_term_of_r²SCAN-D4": 50.8, "the_D4_term_of_PBE0-D4": 80.9}, "in_rev-vdW-DF2": {"mean_bonds_Å": {"measured": {"Al–N": 1.939}, "relaxed_crystal": {"Al–N": 1.957}, "gas": {"Al–N": 1.967}}, "crystal": {"density_g_per_cm3": 1.041, "short_contacts_between_molecules_Å": {"H···H": 2.21, "C···H": 3.0, "C···C": 3.73, "Al···Al": 4.34}, "lowest_optical_modes_at_Γ_cm-1": "24 25 26 29 37 41 44 44 46 46 53 53", "space_group": "P2_1/c", "hall_symbol": "-P 2ybc", "cell_Å_and_degrees": [6.47, 8.624, 25.133, 90.0, 93.65, 90.0], "fractional_sites": "Al 0.8886 0.0753 0.5753; Al 0.8135 0.1837 0.6972; Al 0.7680 0.4377 0.5986; N 0.7874 0.0163 0.6446; N 0.7461 0.2626 0.5492; N 0.6768 0.3693 0.6676; C 0.5775 0.9445 0.6401; C 0.9366 0.8935 0.6645; C 0.8558 0.3130 0.5014; C 0.5274 0.2295 0.5303; C 0.7426 0.4961 0.7056; C 0.4467 0.3571 0.6676; H 0.5740 0.8457 0.6120; H 0.5357 0.9011 0.6795; H 0.4591 0.0287 0.6258; H 0.9338 0.7940 0.6367; H 0.8957 0.8499 0.7039; H 0.0946 0.9410 0.6684; H 0.7850 0.4196 0.4840; H 0.8439 0.2224 0.4703; H 0.0207 0.3339 0.5124; H 0.5216 0.1380 0.4996; H 0.4536 0.3341 0.5123; H 0.4353 0.1906 0.5630; H 0.6980 0.4686 0.7462; H 0.6642 0.6059 0.6938; H 0.9114 0.5128 0.7063; H 0.3994 0.3299 0.7079; H 0.3863 0.2655 0.6405; H 0.3725 0.4673 0.6546; H 0.1278 0.1186 0.5881; H 0.8237 0.9367 0.5352; H 0.6916 0.1332 0.7484; H 0.0556 0.2225 0.7059; H 0.0085 0.4840 0.6068; H 0.6048 0.5674 0.5769"}, "gas": {"Al3(NMe2)3H6": {"search": "The learned potential OrbMol-v2 relaxed 16 shaken starts, with any groups turned, and no other isomer tried. DFT relaxed the shape that it has in the crystal's start, and the potential's lowest. They ended within 0.3 kJ/mol.", "ligand_atoms_at_bonding_distance": "Al has 2 H and 2 N (×3)", "dipole_D": 3.64, "symmetry_within_0.3_Å": {"symmetry_number": 3}, "lowest_modes_cm-1": "74 74 130 137 140 140 171 171 205 205 211 215", "structure_Å": "Al -0.870 1.149 -1.351; Al 1.443 0.899 1.006; Al -1.269 -0.999 1.138; N 1.039 1.242 -0.888; N -1.577 -0.589 -0.760; N 0.655 -0.830 1.514; C 1.887 0.435 -1.805; C 1.405 2.678 -1.094; C -3.062 -0.447 -0.876; C -1.169 -1.703 -1.656; C 0.748 -0.860 3.007; C 1.438 -1.985 1.000; H 1.701 0.721 -2.855; H 2.956 0.585 -1.576; H 1.665 -0.635 -1.701; H 1.228 2.975 -2.143; H 2.475 2.840 -0.872; H 0.802 3.317 -0.434; H -3.563 -1.386 -0.578; H -3.348 -0.227 -1.920; H -3.413 0.368 -0.229; H -1.442 -1.478 -2.702; H -1.658 -2.643 -1.351; H -0.082 -1.858 -1.616; H 1.802 -0.786 3.329; H 0.340 -1.809 3.401; H 0.183 -0.022 3.435; H 2.494 -1.904 1.310; H 1.408 -2.019 -0.097; H 1.023 -2.934 1.381; H -1.616 2.275 -0.502; H -0.933 1.128 -2.957; H 3.036 0.698 1.088; H 0.700 2.024 1.858; H -2.015 0.124 1.991; H -1.618 -2.558 1.315"}, "AlC2H8N (the monomer)": {"search": "The learned potential OrbMol-v2 relaxed 32 shaken starts, with its groups turned and its ligands swung about the metal. DFT relaxed the shape that it has in the crystal's start, and the potential's lowest. They ended within 0.3 kJ/mol.", "net_unpaired_electrons": 0, "ligand_atoms_at_bonding_distance": "Al has 2 H and 1 N", "dipole_D": 1.05, "symmetry_within_0.3_Å": {"symmetry_number": 2}, "lowest_modes_cm-1": "203 218 238 272 297 352 530 553 622 753 988 1051", "structure_Å": "Al -0.328 0.435 -1.300; N 0.087 -0.116 0.346; C -0.665 -1.122 1.081; C 1.218 0.388 1.111; H 0.607 1.544 -1.949; H -1.601 -0.227 -1.984; H -1.064 -0.713 2.030; H -0.028 -1.991 1.341; H -1.513 -1.487 0.483; H 1.923 -0.426 1.372; H 0.888 0.852 2.061; H 1.770 1.146 0.535"}}}, "run_times": ["r²SCAN single point on a molecule, to choose its spin, in VASP, 2 runs (12 to 36 atoms): 42 to 57 s each on 16 vCPUs (AMD EPYC).", "rev-vdW-DF2 relaxation of a crystal and its cell in VASP (144 atoms): 580 s on 16 vCPUs (AMD EPYC).", "rev-vdW-DF2 force constants of a crystal by finite differences in VASP, 9 runs (288 atoms): 2,078 to 3,221 s each on 32 vCPUs (AMD EPYC).", "phonons and free energies from the force constants, in Phonopy (144 atoms): 6 s on 4 vCPUs (AMD EPYC).", "single points on a crystal, up to r²SCAN+rVV10, in VASP (144 atoms): 576 s on 16 vCPUs (AMD EPYC).", "single points on a crystal, up to PBE0, in VASP (144 atoms): 2,825 s on 16 vCPUs (AMD EPYC).", "rev-vdW-DF2 single point on a molecule in its crystal's shape, in VASP (36 atoms): 85 s on 16 vCPUs (AMD EPYC).", "a search of a molecule's shapes, with the learned potential OrbMol-v2, 2 runs (12 to 36 atoms): 29 to 43 s each on 8 vCPUs (AMD EPYC).", "rev-vdW-DF2 relaxation of a molecule in VASP, 4 runs (12 to 36 atoms): 292 to 358 s each on 16 vCPUs (AMD EPYC, Intel Xeon).", "rev-vdW-DF2 force constants of a molecule by finite differences in VASP, 3 runs (12 to 36 atoms): 631 to 1,309 s each on 16 vCPUs (AMD EPYC, Intel Xeon).", "single points on a molecule, up to r²SCAN+rVV10, in VASP, 2 runs (12 to 36 atoms): 140 to 316 s each on 16 vCPUs (AMD EPYC, Intel Xeon).", "single points on a molecule, up to PBE0, in VASP, 2 runs (12 to 36 atoms): 72 to 108 s each on 16 vCPUs (AMD EPYC)."]}